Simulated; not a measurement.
{"formula": "EuCoSiN", "space_group": "P4/nmm", "property": "band gap", "method": {"name": "HSE06, without phonons or spin–orbit coupling", "program": "dft", "known_error": "In our tests HSE06 left no gap in two magnets that are measured to have one of about 1 eV or more."}, "notes": ["The calculation keeps the crystal's symmetry, so it could miss a gap that needs orbitals or charges to order, or atoms to pair.", "The remaining notes are on the crystal's structure and ground state.", "r²SCAN can make the volume of a compound of divalent Eu 5% too small. It also binds trivalent Eu too weakly, by about 0.6 eV for each Eu atom beyond its usual error, in our test against measurement.", "r²SCAN can choose the wrong magnetic order in a metal."], "caution": "The crystal's structure or ground state is in some doubt; see the notes after the results.", "values": {"band_gap_eV": 0.0}, "structure": {"origin_choice": 2, "cell": {"a": 3.728, "c": 8.262}, "sites": [["Eu", "2c", 0.25, 0.25, 0.3462], ["Co", "2a", 0.75, 0.25, 0], ["Si", "2c", 0.25, 0.25, 0.8508], ["N", "2c", 0.25, 0.25, 0.6406]], "relaxed_in": "r²SCAN", "starting_structure": "a guess, made by putting other elements into another crystal's structure, and relaxing or resizing it with learned potentials"}, "ground_state": {"method": "r²SCAN", "program": "dft", "energy_above_hull_meV_per_atom": 0, "band_gap_eV": 0.0, "magnetic_order": "antiferromagnetic"}, "notes_on_the_results": {"notes": ["The remaining notes are on the crystal's structure and ground state.", "r²SCAN puts europium's filled 4f states too high, which often closes a gap. In that functional the crystal's electrons nearly fill whole bands, so the real one may well be a semiconductor."]}, "run_times": {"this_property": ["HSE06 single point with band energies (16 atoms, 98 k-points, bands at 5 k-points, spin-polarised): 14 min on 16 vCPUs (Intel Xeon).", "HSE06 single point with band energies (16 atoms, 98 k-points, bands at 5 k-points, spin-polarised): 11 min on 32 vCPUs (Intel Xeon).", "PBEsol+U single point, 3 runs (16 atoms, 16 k-points, spin-polarised): 29 s to 2.5 min each on 4 vCPUs (Intel Xeon), summing to 3.5 min.", "PBEsol+U search for the lowest filling of the orbitals (16 atoms, 16 k-points, spin-polarised, light settings): 2.9 min on 4 vCPUs (Intel Xeon).", "Together these used 10 vCPU-hours."]}}